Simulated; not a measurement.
{"material": "amorphous Fe₆₈W₁₂Hf₁₁P₉", "nominal_atomic_percent": {"Fe": 68.0, "Hf": 11.0, "P": 9.0, "W": 12.0}, "how_its_cells_were_made": "The learned potential PET-OMat-S 1.0 cooled 4 melts of about 100 atoms (starting temperature 2100 to 2500 K) at 23 to 28 K/ps, with its pressure corrected to DFT's, to 45% of their starting temperature, and then to 300 K in a few ps. VASP, in r²SCAN at one k-point, with collinear spin from a ferromagnetic start, then relaxed each glass's atoms and volume at 0 K. So fast a quench leaves more disorder than a real glass has, and the composition may really crystallise or unmix.", "cell": "Number 4 of 4. One cell's values scatter about the glass's.", "atoms_in_the_cell": {"Fe": 69, "Hf": 11, "P": 10, "W": 12}, "structure": {"method": "A learned potential's quench, relaxed in r²SCAN by VASP.", "cubic_cell_side_angstrom": 11.046, "positions_angstrom": {"Fe": [[3.46, 8.61, 3.83], [4.1, 5.85, 0.95], [1.57, 5.79, 1.47], [7.07, 2.67, 4.29], [3.13, 1.31, 0.32], [4.68, 8.57, 7.75], [5.55, 6.23, 7.73], [0.69, 8.33, 7.07], [8.73, 4.0, 2.62], [9.89, 5.52, 9.18], [5.41, 0.75, 1.13], [6.29, 4.4, 6.28], [5.78, 5.79, 10.09], [8.05, 9.09, 4.18], [3.01, 5.35, 10.03], [9.3, 7.79, 8.31], [5.24, 9.85, 5.52], [5.05, 7.05, 2.7], [9.22, 2.43, 0.9], [0.65, 1.11, 4.39], [5.66, 7.8, 0.44], [8.96, 2.38, 8.84], [4.23, 4.06, 8.34], [2.34, 2.9, 9.74], [0.19, 3.25, 2.61], [10.56, 8.03, 4.3], [8.26, 4.9, 7.56], [1.85, 7.07, 5.31], [7.28, 8.2, 2.09], [9.85, 10.53, 4.16], [0.05, 7.65, 1.55], [0.16, 1.3, 9.09], [10.51, 3.42, 10.0], [8.18, 6.91, 5.72], [6.56, 8.37, 9.29], [8.26, 2.76, 6.37], [9.58, 0.32, 10.81], [3.82, 4.76, 6.11], [6.07, 10.55, 8.09], [3.99, 7.45, 9.79], [9.54, 9.17, 6.31], [8.55, 10.25, 8.54], [2.38, 9.1, 8.76], [1.25, 4.71, 8.46], [4.54, 7.14, 5.64], [2.92, 9.03, 6.19], [3.23, 10.59, 1.95], [3.78, 10.89, 7.47], [4.06, 2.11, 2.5], [5.69, 0.76, 3.81], [6.76, 5.56, 1.39], [2.21, 3.01, 4.15], [1.12, 9.84, 2.95], [2.54, 3.6, 1.34], [10.99, 9.9, 8.71], [10.49, 3.59, 7.41], [0.7, 2.0, 0.38], [0.13, 5.59, 3.68], [4.41, 1.6, 9.08], [1.47, 4.78, 5.92], [6.55, 3.37, 8.53], [10.95, 3.3, 5.07], [4.69, 3.22, 4.45], [9.35, 1.93, 3.98], [1.47, 10.87, 7.12], [6.81, 2.84, 1.8], [7.29, 9.77, 0.11], [10.6, 0.7, 2.08], [7.06, 8.71, 6.78]], "Hf": [[3.15, 5.49, 3.64], [2.11, 2.37, 6.99], [4.43, 10.08, 10.34], [1.09, 10.2, 0.21], [10.19, 0.89, 6.63], [5.34, 1.8, 6.51], [7.84, 0.42, 2.29], [0.71, 7.22, 9.94], [7.06, 1.26, 10.27], [4.91, 3.42, 10.94], [3.14, 0.3, 4.65]], "P": [[1.09, 4.53, 10.82], [5.05, 4.26, 2.36], [1.83, 1.34, 2.35], [9.74, 9.11, 10.4], [7.66, 6.37, 9.03], [0.75, 9.89, 5.29], [2.33, 0.5, 9.22], [7.6, 1.09, 7.67], [1.57, 7.49, 3.1], [6.33, 7.81, 4.43]], "W": [[8.89, 4.66, 5.0], [6.51, 5.38, 4.0], [7.97, 4.24, 10.59], [10.63, 6.2, 6.7], [8.87, 6.67, 3.04], [2.73, 6.65, 7.63], [3.01, 8.11, 1.2], [10.08, 5.27, 0.98], [9.54, 9.33, 1.84], [7.62, 0.17, 5.43], [8.55, 7.15, 0.1], [5.35, 9.62, 2.39]]}}, "density": {"method": "The volume that VASP's r²SCAN gave after the learned potential's quench.", "known_error": "Against 31 measured amorphous metals it was 3% high on average, and its root-mean-square error in a change was 9%.", "g_per_cm3": 10.3}}